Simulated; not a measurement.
{"formula": "Tm2Au2Sn", "space_group": "P4_2/mnm", "property": "Mössbauer parameters", "of": {"nucleus": "119Sn"}, "method": {"name": "r²SCAN", "program": "our DFT code", "known_error": "In our tests its isomer shifts missed 27 measured ones by 0.12 mm/s on average, and its splittings were typically a quarter off, and too large for tin(II)."}, "notes": ["The parameters are for atoms at rest. Velocities are for the γ ray of 23.87 keV. The splitting has the sign of eQVzz, for the excited level's tabulated quadrupole moment Q of −132 mb (Stone, IAEA, INDC(NDS)-0833, 2021).", "The isomer shift is against CaSnO₃ or SnO₂, from the density at the nucleus by a straight line that is fitted to the measured shifts of 27 sites. How well it ranks similar crystals hasn't been tested. Any hyperfine field from the 4f moments of Tm is left out.", "Spin–orbit coupling is left out, which can move the gradients at and beside Au and Sn. In our tests it moved some heavy elements' by next to nothing, and Bi's in Bi₂Se₃ by over half.", "The remaining notes are on the crystal's structure and ground state.", "Tm is calculated as trivalent, with its 4f electrons held in the core, so their moment and levels are left out. Its PAW file is pslibrary's, regenerated with an added f projector that was set by agreement with VASP.", "The ground state's values with spin–orbit coupling are our DFT code's without it, plus the changes that VASP finds in r²SCAN, since our DFT code can't add it with our PAW files that hold 4f electrons in the core."], "values": {"sites": {"Sn": {"isomer_shift_mm_per_s": 1.93, "quadrupole_splitting_mm_per_s": -0.33, "Vzz_1e21_V_per_m2": 4.01, "asymmetry": 0, "Vzz_axis": "along c"}}}, "structure": {"cell": {"a": 7.775, "c": 7.37}, "sites": [["Tm", "4f", 0.1567, 0.1567, 0], ["Tm", "4g", 0.3172, 0.6828, 0], ["Au", "8j", 0.3716, 0.3716, 0.2222], ["Sn", "4d", 0, 0.5, 0.25]], "relaxed_in": "r²SCAN", "starting_structure": "a calculated one from the Materials Project"}, "ground_state": {"method": "r²SCAN", "program": "our DFT code", "energy_above_hull_meV_per_atom": 36, "magnetic_order_without_4f_moments": "none"}, "notes_on_the_results": {"notes": ["At Sn, a coarser mesh of k-points changes the quadrupole splitting by 0.03 mm/s.", "By Löwdin's projections, Sn's valence shell holds 1.46 s and 3.04 p electrons, of which the p orbital along the axis of Vzz holds 0.94 electrons, and the two across it 1.05 each on average. These counts move charge from anions to cations, so they compare only between sites with like neighbours, and to about 0.03 electron. In our tests an imbalance of under 0.2 electron followed the gradient poorly. In a few test crystals an s electron was worth about +3.6 mm/s of shift, and a p electron −0.4."]}, "run_times": {"this_property": ["Our DFT code, r²SCAN single point with electric field gradients, 2 runs (20 atoms): 15 s (200 k-points) and 32 s (384 k-points) on 16 vCPUs (AMD EPYC).", "Our DFT code, r²SCAN single point (20 atoms, 200 k-points): 25 s on 16 vCPUs (AMD EPYC).", "Together these used 19 vCPU-minutes."]}}